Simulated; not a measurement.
{"formula": "Ba2Cu2HfSe5", "space_group": "C2/m", "property": "surface energy and band edges", "of": {"face": "(1 0 -1)", "termination": "Cu, with Se at 0.65 Å beneath it as cut"}, "method": {"name": "r²SCAN+rVV10 on a slab, with HSE06 for the band edges that are marked so", "program": "dft", "known_error": "In our tests on ten faces, ionisation energies were on average 0.4 eV off in HSE06 and 0.8 in r²SCAN, and up to 1.1 and 1.7 too low (MgO), and seven faces' affinities 0.3 and 0.4 eV off on average, and up to 0.9 and 1.2; the surface energy is untested."}, "notes": ["The cut breaks 11.2 Ba–Se (3.50 to 3.66 Å) and 3.7 Cu–Se (2.43 Å) bonds per nm², for the two new faces together.", "The slab is bare and stoichiometric. A learned potential (PET-OMat) chose its cut and starting positions, from which r²SCAN+rVV10 relaxed it, with its middle held. A reconstruction may have been missed.", "The values leave out spin–orbit coupling.", "The remaining notes are on the crystal's structure and ground state.", "r²SCAN+rVV10 puts Cu's and Ag's filled d levels too high, so such a compound's gap is typically 0.6 to 1.1 eV too narrow, and can close."], "structure": {"cell": {"a": 14.04, "b": 4.093, "c": 9.504, "beta": 115.76}, "sites": [["Ba", "4i", 0.1759, 0, 0.7024], ["Cu", "4i", 0.4499, 0, 0.7147], ["Hf", "2a", 0, 0, 0], ["Se", "2d", 0, 0.5, 0.5], ["Se", "4i", 0.1454, 0, 0.2996], ["Se", "4i", 0.3864, 0, 0.0511]], "relaxed_in": "r²SCAN+rVV10", "starting_structure": "a calculated one, made by putting other elements into a structure from the Materials Project or the Crystallography Open Database and relaxing it with the learned potential PET-OMat", "slab": {"atoms": 50, "thickness_A": 22.9, "surface_cell": {"a": 4.09, "b": 13.09, "gamma": 90.0}}}, "values": {"surface_energy_J_per_m2": 0.43, "ionisation_energy_eV": 4.63, "electron_affinity_eV": 4.42, "ionisation_energy_hse06_eV": 5.05, "electron_affinity_hse06_eV": 4.29, "gap_at_face_eV": 0.21, "tensile_surface_stress_averaged_over_directions_N_per_m": 0.2, "outer_atoms_move_out_from_slab_middle_A": {"Cu": -0.49}}, "ground_state": {"method": "r²SCAN+rVV10", "program": "dft", "energy_above_hull_meV_per_atom": 0, "magnetic_order": "none"}, "run_times": {"this_property": ["The learned potential PET-OMat, first guess at the structure, which DFT may not use (10 atoms): 8 s on 4 vCPUs (Intel Xeon).", "The learned potential PET-OMat, screening and relaxations of candidate slabs, 3 runs (at most 128 atoms): from 75 s (1 face) to 3.2 min (14 faces) on 16 vCPUs, summing to 6.1 min.", "r²SCAN+rVV10 relaxation in a fixed cell (30 atoms, 12 k-points, cell with vacuum, 5 steps): 30 s on 16 vCPUs (AMD EPYC).", "r²SCAN+rVV10 single point, 3 runs: from 23 s (10 atoms, 176 k-points) to 2.2 min (30 atoms, 21 k-points, cell with vacuum) on 4 vCPUs, summing to 3.5 min.", "r²SCAN+rVV10 relaxation in a fixed cell, 6 runs (cell with vacuum): from 60 s (50 atoms, 12 k-points, 5 steps) to 3.6 min (90 atoms, 12 k-points, 5 steps) on 16 vCPUs (Intel Xeon), summing to 11 min.", "r²SCAN+rVV10 single point, 10 runs: from 22 s (40 atoms, 4 k-points, cell with vacuum) to 5.3 min (90 atoms, 30 k-points, cell with vacuum) on 16 vCPUs, summing to 13 min.", "r²SCAN+rVV10 single point with band energies, 3 runs (cell with vacuum): from 2.3 min (50 atoms, 21 k-points, bands at 21 k-points) to 8.9 min (90 atoms, 30 k-points, bands at 14 k-points) on 16 vCPUs (Intel Xeon), summing to 15 min.", "r²SCAN+rVV10 single point with band energies, 2 runs (10 atoms, bands at 1 k-point): 21 s (81 k-points) and 27 s (108 k-points) on 4 vCPUs (Intel Xeon).", "HSE06 single point with band energies (10 atoms, 81 k-points, bands at 3 k-points): 48 s on 16 vCPUs (Intel Xeon).", "HSE06 single point (10 atoms, 81 k-points): 3.4 min on 16 vCPUs (AMD EPYC).", "HSE06 single point, 3 runs (cell with vacuum): from 3.5 min (30 atoms, 8 k-points) to 21 min (60 atoms, 6 k-points) on 16 vCPUs (Intel Xeon), summing to 29 min.", "Together these used 21 vCPU-hours.", "These runs were for 3 cuts of its faces together."]}}